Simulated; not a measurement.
{"formula": "ThPtSi", "space_group": "I4_1md", "property": "Bader charges", "method": {"name": "r²SCAN, with Bader's analysis of the density", "program": "our DFT code", "known_error": "In our tests on over 100 crystals, our DFT code's and VASP's mean charges of an element differed by 0.01 e in the median, and by about 0.3 e at most, in perchlorates, where our DFT code's match a calculation with all the electrons."}, "notes": ["A Bader charge is not an oxidation state: in a salt it's usually smaller, and in an alloy it also counts how the atoms share the space.", "Our own script averages the atoms' charges, and gives any maximum of the density on a bond between two like atoms of a non-metal or metalloid to those atoms.", "Electrons between the atoms, as in an electride, count as an atom's unless the density has a maximum there.", "The values leave out spin–orbit coupling."], "values": {"mean_charges_e": {"Th": 1.94, "Pt": -1.91, "Si": -0.03}, "mean_basin_volumes_Å3": {"Th": 21.8, "Pt": 25.6, "Si": 16.8}}, "structure": {"cell": {"a": 4.172, "c": 14.723}, "sites": [["Th", "4a", 0, 0, 0], ["Pt", "4a", 0, 0, 0.414], ["Si", "4a", 0, 0, 0.5808]], "relaxed_in": "r²SCAN", "starting_structure": "a calculated one from the Materials Project"}, "ground_state": {"method": "r²SCAN", "program": "our DFT code", "energy_above_hull_meV_per_atom": 0, "magnetic_order": "none"}, "run_times": {"this_property": ["Our DFT code, r²SCAN single point with Bader charges (6 atoms, 800 k-points): 13 s on 4 vCPUs (AMD EPYC)."]}}